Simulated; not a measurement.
{"formula": "Ti3Co2Au", "space_group": "P4/mmm", "property": "Bader charges", "method": {"name": "r²SCAN, with Bader's analysis of the density", "program": "our DFT code", "known_error": "In our tests on over 100 crystals, our DFT code's and VASP's mean charges of an element differed by 0.01 e in the median, and by about 0.3 e at most, in perchlorates, where our DFT code's match a calculation with all the electrons."}, "notes": ["A Bader charge is not an oxidation state: in a salt it's usually smaller, and in an alloy it also counts how the atoms share the space.", "Our own script averages the atoms' charges, and gives any maximum of the density on a bond between two like atoms of a non-metal or metalloid to those atoms.", "Electrons between the atoms, as in an electride, count as an atom's unless the density has a maximum there.", "The values leave out spin–orbit coupling.", "The remaining notes are on the crystal's structure and ground state.", "r²SCAN puts the magnetic metals Cr, Fe and Co too low in energy beside many of their compounds, so one that has been made can seem unstable, most of all where that element is among its competing phases.", "r²SCAN can give a metal moments that are too large, or that the real one lacks, and can choose the wrong order."], "caution": "The crystal's structure or ground state is in some doubt; see the notes after the results.", "values": {"mean_charges_e": {"Ti": 1.29, "Co": -1.32, "Au": -1.22}, "mean_basin_volumes_Å3": {"Ti": 10.4, "Co": 16.8, "Au": 22.5}}, "structure": {"cell": {"a": 2.949, "c": 10.018}, "sites": [["Ti", "1a", 0, 0, 0], ["Ti", "2g", 0, 0, 0.3036], ["Co", "2h", 0.5, 0.5, 0.1479], ["Au", "1d", 0.5, 0.5, 0.5]], "relaxed_in": "r²SCAN", "starting_structure": "a calculated one from the Alexandria database"}, "ground_state": {"method": "r²SCAN", "program": "our DFT code", "energy_above_hull_meV_per_atom": 57, "magnetic_order": "ferromagnetic", "kind_of_order_is_decided_in_this_method": false}, "notes_on_the_results": {"notes": ["The remaining notes are on the crystal's structure and ground state.", "The magnetic order is undecided, since the lowest states are too close to rank with confidence."]}, "run_times": {"this_property": ["Our DFT code, r²SCAN single point with Bader charges (6 atoms, 1,152 k-points, spin-polarised): 86 s on 4 vCPUs (AMD EPYC)."]}}